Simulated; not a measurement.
{"formula": "LiBaMoN3", "space_group": "Cmcm", "property": "band gap", "method": {"name": "HSE06, without phonons or spin–orbit coupling, but for the values that name the coupling", "program": "dft", "known_error": "In our tests on 150 semiconductors to which it gave 1 to 4 eV, HSE06 missed the measured gap by 0.3 eV on average, and was up to about 1 eV too narrow in ionic ones."}, "notes": ["Coordinates of k are in the reciprocal axes of the conventional cell."], "structure": {"cell": {"a": 5.762, "b": 10.444, "c": 5.557}, "sites": [["Li", "4c", 0, 0.0674, 0.25], ["Ba", "4c", 0, 0.7751, 0.25], ["Mo", "4c", 0, 0.447, 0.25], ["N", "4c", 0, 0.275, 0.25], ["N", "8e", 0.2693, 0, 0]], "relaxed_in": "r²SCAN", "starting_structure": "a calculated one from the Alexandria database"}, "values": {"band_gap_eV": 1.41, "gap_type": "indirect", "valence_top_at": "zone-boundary point k = (0, 1, 0)", "conduction_bottom_at": "Γ", "least_direct_gap_eV": 1.69, "least_direct_gap_at": "zone-boundary point k = (0, 1, 0)", "band_gap_with_spin_orbit_eV": 1.42}, "ground_state": {"method": "r²SCAN", "program": "dft", "energy_above_hull_meV_per_atom": 29, "band_gap_eV": 0.83, "magnetic_order": "none"}, "notes_on_the_results": {"notes": ["The gap with spin–orbit coupling is HSE06's, plus the 0.01 eV that the coupling adds to the gap in r²SCAN on this structure."]}, "run_times": {"this_property": ["HSE06 single point with band energies (12 atoms, 90 k-points, bands at 4 k-points): 18 s on 16 vCPUs (AMD EPYC).", "r²SCAN+SOC single point with band energies (12 atoms, 96 k-points, with a search for the band edges over many further k-points): 9 s on 16 vCPUs (Intel Xeon).", "Together these used 7.2 vCPU-minutes.", "Of these, the runs added for a study of the band edges with spin–orbit coupling (methods run: r²SCAN+SOC) used 2.4 vCPU-minutes.", "A calculation may also rest on runs that weren't added for it."]}}